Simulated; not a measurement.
{"formula": "TlTaS3", "space_group": "Pnma", "property": "an insulator's gap by self-consistent GW, the same whatever the starting functional", "method": {"name": "QSGW, starting from the crystal as relaxed in r²SCAN", "program": "VASP 6.6.1; our DFT code", "as_run": ["QSGW, by VASP on top of our DFT code's G₀W₀, on the structure that r²SCAN relaxed in our DFT code, without spin–orbit coupling or phonons. Starting from HSE06, the levels and orbitals are iterated in both G and the screening."], "by_quantity": ["band gap, least direct gap: QSGW"], "in_general": "Quasiparticle self-consistent GW iterates the levels and orbitals until they reproduce themselves, so it doesn't depend on the starting functional. Its screening lacks the attraction between electrons and holes and is too weak, so its gaps were 0.55 eV wider than measured ones on average over 154 crystals (Großmann and colleagues, 2025). Spin–orbit coupling and phonons, which both narrow gaps, are left out. Our DFT code calculates the first step and VASP the further cycles. Our own scripts extrapolate the first step in plane waves and k-points, add the cycles' change, corrected for their coarse mesh, and interpolate onto denser bands."}, "notes": ["QSGW, by VASP on top of our DFT code's G₀W₀, on the structure that r²SCAN relaxed in our DFT code, without spin–orbit coupling or phonons. Starting from HSE06, the levels and orbitals are iterated in both G and the screening."], "values": {"band_gap_by_QSGW_in_eV": 1.48, "least_direct_gap_by_QSGW_in_eV": 1.51}, "structure": {"cell": {"a": 9.34, "b": 3.519, "c": 14.456}, "sites": [["Tl", "4c", 0.0253, 0.25, 0.1726], ["Ta", "4c", 0.3389, 0.25, 0.9305], ["S", "4c", 0.2461, 0.25, 0.7875], ["S", "4c", 0.3082, 0.25, 0.5], ["S", "4c", 0.479, 0.25, 0.0982]], "relaxed_in": "r²SCAN", "starting_structure": "a measured one from the Crystallography Open Database"}, "notes_on_the_results": {"notes": ["Band gap by QSGW: 1.48 eV, indirect, from Γ to a point near k = (0.27, 0, 0). At their nearest, the two edges' k-points lie 0.18 Å⁻¹ apart. The least direct gap is 1.51 eV, at a point near k = (0.17, 0, 0). Here k is in the reciprocal axes of the conventional cell.", "Between the two edge states HSE06 gives a gap of 1.10 eV, one step of GW from it gives 1.40 and QSGW gives 1.48.", "Spin–orbit coupling changes r²SCAN's gap by under 0.02 eV, which isn't included."], "on_the_method": {"caveats": ["The numerical error is about ±0.20 eV, its largest part from the wide broadening with which the cycles were run."], "uncertainty_of_the_calculation": {"band gap": "0.2 eV"}}}, "run_times": {"this_calculation": ["Our DFT code, G₀W₀@HSE06 quasiparticle energies with their ground state (20 atoms, 12 k-points, 1,167 bands, 100 eV screening cutoff): 77 s on 16 vCPUs (AMD EPYC).", "Our DFT code, G₀W₀@HSE06 quasiparticle energies with their ground state (20 atoms, 24 k-points, 1,167 bands, 100 eV screening cutoff): 79 s on 60 vCPUs (AMD EPYC).", "Our DFT code, G₀W₀@r²SCAN quasiparticle energies with their ground state, 2 runs (20 atoms, 3 k-points): 30 s (1,167 bands, 100 eV screening cutoff) and 48 s (1,293 bands, 105 eV screening cutoff) on 4 vCPUs (AMD EPYC).", "Our DFT code, G₀W₀@r²SCAN quasiparticle energies with their ground state (20 atoms, 3 k-points, 2,419 bands, 165 eV screening cutoff): 74 s on 16 vCPUs (Intel Xeon).", "Our DFT code, G₀W₀@r²SCAN quasiparticle energies with their ground state (20 atoms, 3 k-points, 4,655 bands, 260 eV screening cutoff): 91 s on 60 vCPUs (AMD EPYC).", "Our DFT code, r²SCAN single point with band energies, 3 runs (20 atoms, 60 k-points): from 10 s (bands at 3 k-points) to 15 s (bands at 1 k-point) on 4 vCPUs (AMD EPYC), summing to 37 s.", "Our DFT code, r²SCAN+SOC single point with band energies (20 atoms, 32 k-points, with a search for the band edges over many further k-points): 55 s on 16 vCPUs (AMD EPYC)."]}}